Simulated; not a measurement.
{"formula": "TlPdCl3", "space_group": "Pm-3m", "property": "orbital make-up of the electronic states", "method": {"name": "r²SCAN, with Löwdin's projections of the states", "program": "our DFT code", "known_error": "In our tests on 61 crystals, our DFT code and VASP agreed within 0.05 eV on a centre and 1 point on a share nine times in ten, but another choice of orbitals often changes a share by 10 to 60% of itself, and typically moves a centre by 0.1 eV, or by 0.3 for an early metal's d and 0.7 for a metal's p."}, "notes": ["Our DFT code projects the states on free atoms' orbitals, made orthogonal by Löwdin's method, and our own script averages over energy, so counts and shares are approximate.", "A shell's centre is the mean energy of the middle 80% of its filled states, over all its element's atoms, and its marks are the means around their 10% and 90% points. Its count includes its share of the bonds, so a formally empty shell has one too.", "Energies are from the valence-band top, and states are counted down to −12 eV, or −17 for Tl 6s, Tl 6p and Cl 3p. A shell may have gaps between its marks, so its centre is a mean and needn't be a level. Weight in a distant band can pull a mark far out, and the centre too.", "The shares of the highest filled and the lowest empty state are means over any states that are degenerate with them. Those within 0.3 eV can differ, since a flatter band nearby can outweigh that state.", "The rest of the states lies in shells that aren't named, such as most elements' outer s, or in no orbital, as between the atoms. Most metals' empty p shells aren't projected on, so their neighbours' counts and shares take in part of that weight.", "These states are calculated without spin–orbit coupling, which would split Tl 6p.", "The remaining notes are on the crystal's structure and ground state.", "r²SCAN can choose the wrong magnetic order, or give one to a crystal that really has none."], "caution": "The crystal's structure or ground state is in some doubt; see the notes after the results.", "values": {"filled_shells": {"Tl 6s": {"electrons_per_atom": 2.0, "centre_eV": -3.7, "lower_mark_eV": -5.2, "upper_mark_eV": -1.5}, "Tl 6p": {"electrons_per_atom": 0.7, "centre_eV": null, "lower_mark_eV": null, "upper_mark_eV": -1.2}, "Pd 4d": {"electrons_per_atom": 8.7, "centre_eV": -2.39, "lower_mark_eV": -5.0, "upper_mark_eV": -0.8}, "Cl 3p": {"electrons_per_atom": 5.4, "centre_eV": -2.88, "lower_mark_eV": -5.1, "upper_mark_eV": -1.1}}, "shares_within_0.3_eV_of_the_valence_band_top_percent": {"Cl 3p": 48, "Pd 4d": 46, "the rest": 5}, "shares_within_0.3_eV_of_the_conduction_band_bottom_percent": {"Pd 4d": 59, "Cl 3p": 25, "the rest": 15}, "shares_of_the_highest_filled_state_percent": {"Cl 3p": 52, "Pd 4d": 44, "the rest": 4}, "shares_of_the_lowest_empty_state_percent": {"Pd 4d": 61, "Cl 3p": 19, "the rest": 20}}, "structure": {"cell": {"a": 4.941}, "sites": [["Tl", "1a", 0, 0, 0], ["Pd", "1b", 0.5, 0.5, 0.5], ["Cl", "3c", 0, 0.5, 0.5]], "relaxed_in": "r²SCAN", "starting_structure": "a calculated one from the Alexandria database"}, "ground_state": {"method": "r²SCAN", "program": "our DFT code", "energy_above_hull_meV_per_atom": 6, "magnetic_order": "antiferromagnetic"}, "notes_on_the_results": {"notes": ["Part of Tl 6p lies far down, among the s bands, which pull its lower mark down to −15.3 eV, and can pull its centre too, which comes out at −5.45 eV, so neither is given as a value.", "The remaining notes are on the crystal's structure and ground state.", "An estimate puts this formula's other structure higher. It rests on a stored DFT result in our DFT code's r²SCAN+rVV10, shifted by a fit to the scale of our DFT code's r²SCAN. Only the shift depends on a structure that a learned potential relaxed.", "Without a U, the gap in r²SCAN of a compound with moments on an open d shell can be several times too narrow."]}, "run_times": {"this_property": ["Our DFT code, r²SCAN single point with density of states (10 atoms, 5×5×5 k-mesh, 10×10×10 k-mesh for the density of states, spin-polarised): 11 s on 16 vCPUs (Intel Xeon)."]}}